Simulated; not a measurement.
{"formula": "Y2SiO5", "space_group": "C2/c", "property": "relaxed structure and ground state", "method": {"name": "PBE", "program": "dft", "in_general": "The crystal is relaxed with density functional theory in a plane-wave PAW code, using PBE, a GGA functional, with spin. DFT starts from a learned potential's guess (PET-MAD or PET-OMat) where that lies near the starting structure, and from the starting structure too where the guess goes far. A few collinear magnetic orders are tried wherever a moment survives, and the relaxation keeps the starting symmetry unless such an order lowers it. All this is at 0 K, for perfectly ordered crystals, without zero-point energy, spin–orbit coupling, a Hubbard U or long-range dispersion forces."}, "structure": {"cell": {"a": 14.51, "b": 6.814, "c": 10.52, "beta": 122.09}, "sites": [["Y", "8f", 0.037, 0.2441, 0.4682], ["Y", "8f", 0.1426, 0.1175, 0.8379], ["Si", "8f", 0.1819, 0.4098, 0.3056], ["O", "8f", 0.0164, 0.0937, 0.8954], ["O", "8f", 0.0905, 0.4897, 0.1369], ["O", "8f", 0.1209, 0.2162, 0.3252], ["O", "8f", 0.2026, 0.1481, 0.6765], ["O", "8f", 0.2013, 0.426, 0.9316]], "relaxed_in": "PBE", "starting_structure": "a measured one from the Crystallography Open Database", "before_relaxation": {"space_group": "C2/c", "cell": {"a": 14.402, "b": 6.721, "c": 10.41, "beta": 122.2}, "sites": [["Y", "8f", 0.037, 0.243, 0.466], ["Y", "8f", 0.141, 0.122, 0.835], ["Si", "8f", 0.181, 0.407, 0.308], ["O", "8f", 0.015, 0.102, 0.897], ["O", "8f", 0.089, 0.498, 0.143], ["O", "8f", 0.118, 0.213, 0.318], ["O", "8f", 0.202, 0.157, 0.67], ["O", "8f", 0.203, 0.429, 0.94]]}}, "values": {"volume_Å3_per_atom": 13.77, "density_g_per_cm3": 4.31, "formation_energy_eV_per_atom": -3.365, "band_gap_eV": 4.83, "least_direct_gap_eV": 4.83, "magnetic_order": "none"}, "measured": ["Measured at an unlisted temperature: a = 14.402 Å, b = 6.721 Å, c = 10.410 Å and β = 122.20° (Kristallografiya 15, 926, 1970; COD 1542007). The relaxed volume is 3.4% larger. In the measured cell, the relaxed fractional coordinates put every atom within 0.10 Å of its measured place."], "notes_on_the_results": {"notes": ["Relaxed Y₂SiO₅: space group C2/c, 32 atoms in the primitive cell, 13.77 Å³ per atom, 4.31 g/cm³", "Neighbours: Y1 has 7 O (6 at 2.21 to 2.39 and 1 at 2.70 Å) [1 more O at 3.44 Å]. Y2 has 6 O (1 at 2.22, 4 at 2.29 and 1 at 2.32 Å). Si has 4 O (1 at 1.63, 2 at 1.64 and 1 at 1.66 Å) [SiO₄ tetrahedron, angles 103 to 113°]. O1 has 4 Y at 2.21 to 2.39 Å. O2, O4 and O5 have 1 Si at 1.63 to 1.64 Å and 2 Y at 2.29 to 2.36 Å. O3 has 1 Si at 1.66 Å and 3 Y (1 at 2.29, 1 at 2.39 and 1 at 2.70 Å). The shortest Y–Si distance is 3.15 Å and Y–Y 3.45 Å.", "Formation energy: −3.365 eV per atom, from hcp Y (space group P6_3/mmc), Si (space group Fd-3m) and O₂ molecules.", "Magnetism: no moments survive from a start with parallel spins.", "Band gap (PBE): 4.83 eV, direct, at Γ."]}, "run_times": {"this_calculation": ["The learned potential PET-MAD, first guess at the structure, which DFT may not use (32 atoms): 14 s on 4 vCPUs (Intel Xeon).", "PBE single point (32 atoms, 30 k-points, spin-polarised): 55 s on 4 vCPUs (Intel Xeon).", "PBE single point (32 atoms, 100 k-points): 10 s on 16 vCPUs (Intel Xeon).", "PBE relaxation (32 atoms, 30 k-points, 9 steps): 23 s on 16 vCPUs (AMD EPYC).", "PBE single point with band energies (32 atoms, 30 k-points, bands at 65 k-points): 12 s on 16 vCPUs (AMD EPYC).", "PBE single point with band energies (32 atoms, 30 k-points, bands at 5 k-points): 21 s on 4 vCPUs (Intel Xeon).", "Together these used 18 vCPU-minutes."]}}